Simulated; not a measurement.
{"formula": "MoS2", "space_group": "P6_3/mmc", "property": "relaxed structure and formation energy", "method": {"name": "r²SCAN+rVV10", "program": "dft", "known_error": "On layered crystals in our tests, it missed measured formation enthalpies by 0.08 eV per atom and volumes by 1.9% on average. Its competing phases and elements may have used one too. Put on one zero, their energies agreed within 0.13 meV per atom in nine of ten, but about one magnetic run in fifty ended in another state."}, "notes": ["A learned potential took the relaxation's first steps, and DFT finished it. No distortion of lower symmetry was looked for, except any that an order of spins or orbitals brings, so the crystal may be unstable against one.", "The hull is built from a list of measured and predicted phases of these elements, in the same method. Most of those were relaxed by a learned potential and then loosely by DFT, which in a few left the potential's cell as it was.", "In our tests the cohesive energies of 22 transition metals missed by 0.4 eV per atom on average, and a compound carries its elements' errors in proportion.", "The formation energy is relative to bcc Mo and orthorhombic S₈."], "caution": "Some of these results are doubtful; see the notes after them.", "structure": {"cell": {"a": 3.176, "c": 12.514}, "sites": [["Mo", "2b", 0, 0, 0.25], ["S", "4f", "1/3", "2/3", 0.1258]], "relaxed_in": "r²SCAN+rVV10", "before_relaxation": {"source": "a calculated one from the Materials Project", "space_group": "P6_3/mmc", "cell": {"a": 3.185, "c": 13.178}, "sites": [["Mo", "2b", 0, 0, 0.25], ["S", "4f", "1/3", "2/3", 0.1323]]}}, "values": {"formation_energy_eV_per_atom": -0.986, "energy_above_hull_meV_per_atom": 5, "cohesive_energy_eV_per_atom": 5.04, "band_gap_eV": 1.04, "gap_is_direct": false, "least_direct_gap_eV": 1.78, "density_g_per_cm3": 4.86, "volume_Å3_per_atom": 18.22, "magnetic_order": "none", "dimensions_of_bonding": 2, "is_polar": false, "nearest_neighbours_Å": {"Mo–S": 2.4}, "neighbours": {"Mo": "6 S at 2.40 Å and 6 Mo at 3.18 Å [MoS₆ trigonal prism]", "S": "3 Mo at 2.40 Å"}, "lowest_mixture_of_other_formulas": [{"formula": "Mo5S8", "space_group": "C2/m", "share_of_atoms": 0.867, "formation_energy_eV_per_atom": -0.846, "structure_is_by_analogy": true}, {"formula": "S", "share_of_atoms": 0.133}], "energy_above_that_mixture_meV_per_atom": -253}, "measured": ["Measured: cohesive energy 1488.1 kJ/mol (molybdenite-2H, 298 K, enthalpy of atomisation from thermochemical data).", "Measured: cohesive energy 5.13 eV per atom (heats of formation).", "Measured: cohesive energy 1488.1 kJ/mol, or 5.1411 eV per atom (molybdenite-2H, 298 K, enthalpy of atomisation from thermochemical data).", "Measured: density 4.9 g/cm³ (molybdenite).", "Measured: density 5.06 g/cm³ (molybdenite).", "Measured: formation enthalpy -276 kJ/mol.", "Measured: formation enthalpy -0.954 eV/atom.", "Measured: formation enthalpy -0.95 eV/atom (298 K).", "Measured: volume 17.73 Å³/atom (diffraction).", "Measured: volume 17.86 Å³/atom (diffraction)."], "notes_on_the_results": {"notes": ["Through its 6 S, Mo shares edges with 6 Mo.", "The strongest bonds, judged by their lengths, form layers, and the shortest contact between those is S–S at 3.64 Å.", "The crystal lies 5 meV per atom above another structure of this formula, a measured one (COD 1531960) in space group P6_3/mmc too but with its atoms arranged differently. That structure has a formation energy of −0.991 eV per atom and 18.1 Å³ per atom, and is listed with 6 atoms in its primitive cell. On its own mesh of k-points, that structure's gap is 1.0 eV in r²SCAN+rVV10.", "No moments survive from a start with parallel spins.", "The band gap is indirect, from Γ to K. The least direct gap lies at H.", "At its size, the gap in r²SCAN+rVV10 is typically 20 to 40% too narrow, by our tests, and can be under half the real one."]}, "run_times": {"relaxation_and_ground_state": ["r²SCAN+rVV10 single point (6 atoms, 98 k-points, spin-polarised): 5 s on 4 vCPUs (Intel Xeon 6975P-C).", "r²SCAN+rVV10 relaxation, 2 runs (6 atoms): 5 s (432 k-points, 3 steps) and 14 s (98 k-points, 7 steps) on 4 vCPUs (Intel Xeon).", "r²SCAN+rVV10 single point with band energies (6 atoms, 98 k-points, bands at 79 k-points): 4 s on 16 vCPUs (Intel Xeon).", "r²SCAN+rVV10 single point with band energies, 2 runs (6 atoms, 98 k-points): 4 s (bands at 6 k-points) and 8 s (bands at 10 k-points) on 4 vCPUs.", "Together these used 3.5 vCPU-minutes."]}}